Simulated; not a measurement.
{"formula": "MoFePt2", "space_group": "I4/mmm", "property": "electric field gradients and quadrupole couplings", "method": {"name": "r²SCAN", "program": "dft", "known_error": "These runs use the DFT code's usual PAW data, as the ground state did."}, "notes": ["The gradients are for atoms at rest. Vzz is the tensor's principal value of largest size. A coupling is the size of eQVzz/h, for the isotope's tabulated quadrupole moment Q (Stone, IAEA, INDC(NDS)-0833, 2021).", "Spin–orbit coupling is left out, which can move the gradients at and beside Pt. In our tests it moved some heavy elements' by next to nothing, and Bi's in Bi₂Se₃ by over half.", "We haven't compared a gradient at Pt with measurement, so the known error doesn't cover it.", "The gradients are those of the magnetic state, whose order, uneven filling of the orbitals or slight distortion can give a site a gradient or an asymmetry that the structure's symmetry forbids. Where it makes a site's atoms differ, the largest is given. An NQR line leaves out the hyperfine field of that order, which would split it.", "The remaining notes are on the crystal's structure and ground state.", "r²SCAN puts the magnetic metals Cr, Fe and Co too low in energy beside many of their compounds, so one that has been made can seem unstable, most of all where that element is among its competing phases.", "r²SCAN can give a metal moments that are too large, or that the real one lacks, and can choose the wrong order."], "caution": "Some of these results are doubtful; see the notes after them.", "values": {"sites": {"Mo": {"Vzz_1e21_V_per_m2": -0.69, "asymmetry": 0.0, "isotope": "95Mo", "quadrupole_coupling_size_MHz": 0.369, "highest_NQR_line_MHz": 0.111}, "Fe": {"Vzz_1e21_V_per_m2": 2.69, "asymmetry": 0.0}, "Pt": {"Vzz_1e21_V_per_m2": -5.04, "asymmetry": 0.0, "Vzz_axis": "along c"}}}, "structure": {"cell": {"a": 3.838, "c": 7.889}, "sites": [["Mo", "2a", 0, 0, 0], ["Fe", "2b", 0, 0, 0.5], ["Pt", "4d", 0, 0.5, 0.25]], "relaxed_in": "r²SCAN", "starting_structure": "a calculated one from the Alexandria database"}, "ground_state": {"method": "r²SCAN", "program": "dft", "energy_above_hull_meV_per_atom": 79, "magnetic_order": "ferrimagnetic"}, "notes_on_the_results": {"notes": ["By Löwdin's projections in the DFT code, Pt's d orbitals hold 8.88 electrons, and dxy + dx²−y² − (dxz + dyz)/2 − dz² is −0.01, with z along the axis of Vzz. These counts move charge from anions to cations, so they compare only between sites with like neighbours, and to about 0.03 electron. A positive imbalance makes Vzz more positive, but uneven p orbitals, which aren't counted, often outweigh it.", "The gradient at Pt is what is left of large parts that cancel.", "At Mo and Fe, a coarser mesh of k-points may change the gradient by up to a quarter, or by 0.04 × 10²¹ V/m² where it is small."]}, "run_times": {"this_property": ["r²SCAN single point with electric field gradients (4 atoms, 18,000 k-points, spin-polarised): 2.1 min on 16 vCPUs (Intel Xeon).", "r²SCAN single point with electric field gradients on a coarser k-mesh as a check (4 atoms, 6,615 k-points, spin-polarised): 2.3 min on 4 vCPUs (Intel Xeon).", "r²SCAN single point (4 atoms, 3,456 k-points, spin-polarised): 1.7 min on 4 vCPUs (Intel Xeon).", "Together these used 50 vCPU-minutes."]}}